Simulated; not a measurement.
{"formula": "Y4NiCr3O12", "space_group": "P-1", "property": "a calculation that gave no result", "of": {"calculation": "magnetocrystalline anisotropy", "settings": {"functional": "r2SCAN", "self-consistent": false}}, "method": {"name": "magnetocrystalline anisotropy, for the crystal as relaxed in r²SCAN+U (U = 2.4 eV on Ni and 1 eV on Cr)", "program": "dft"}, "notes": ["The remaining notes are on the crystal's structure and ground state.", "In our tests on oxides, the gap in r²SCAN with a U missed measured ones by 0.5 eV on average, and was about as often too wide as too narrow.", "r²SCAN+U can choose the wrong magnetic order, or give one to a crystal that really has none."], "structure": {"cell": {"a": 5.229, "b": 5.537, "c": 7.559, "alpha": 90.14, "beta": 90.08, "gamma": 90.07}, "sites": [["Y", "2i", 0.0172, 0.4274, 0.2495], ["Y", "2i", 0.4836, 0.9336, 0.2505], ["Ni", "1a", 0, 0, 0], ["Cr", "1b", 0, 0, 0.5], ["Cr", "1e", 0.5, 0.5, 0], ["Cr", "1h", 0.5, 0.5, 0.5], ["O", "2i", 0.1075, 0.9632, 0.7473], ["O", "2i", 0.1931, 0.6969, 0.4441], ["O", "2i", 0.203, 0.6828, 0.051], ["O", "2i", 0.3079, 0.1982, 0.4455], ["O", "2i", 0.3217, 0.208, 0.0539], ["O", "2i", 0.3934, 0.4626, 0.7511]], "relaxed_in": "r²SCAN+U (U = 2.4 eV on Ni and 1 eV on Cr)", "starting_structure": "a guess, made by putting other elements into another crystal's structure, and relaxing or resizing it with learned potentials"}, "ground_state": {"method": "r²SCAN+U", "program": "dft", "energy_above_hull_meV_per_atom": 4, "magnetic_order": "ferrimagnetic"}, "notes_on_the_results": {"notes": ["The anisotropy is not settled, since the spins' response to spin–orbit coupling comes out unstable. An unstable response may be the method's fault, or the calculated collinear order may be no minimum."]}, "run_times": {"this_calculation": ["r²SCAN single point with force-theorem magnetic anisotropy, stopped by an error, 3 runs (20 atoms, 75 k-points, spin-polarised): 75 s to 3.2 min each on 16 vCPUs (AMD EPYC), summing to 5.7 min."]}}